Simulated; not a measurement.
{"formula": "Cs2Sn(NH2)6", "space_group": "P-3", "property": "lattice thermal conductivity", "of": {"temperature_K": 300}, "method": {"name": "the phonons' Boltzmann equation with three-phonon, four-phonon and isotope scattering, and wave-like tunnelling between branches, on forces from r²SCAN+rVV10", "program": "The DFT code, phono3py 4.13 and FourPhonon 1.3, with our own scripts for the force constants", "known_error": "In our tests near 300 K, some in PBEsol, crystals that were too anharmonic for this method or had imaginary modes came out at 0.3 to 4 times the measured value."}, "notes": ["The crystal is taken as perfectly ordered, and any mixing of its elements on one kind of site, as in a solid solution, would usually lower the conductivity, and greatly if their masses differ widely.", "Wavevectors q are in the reciprocal axes of the conventional cell.", "The values leave out spin–orbit coupling.", "The remaining notes are on the crystal's structure and ground state.", "The gap in r²SCAN+rVV10 is typically 20 to 30% too narrow, by our tests."], "caution": "Some of these results are doubtful; see the notes after them.", "values": {"conductivity_W_per_m_K": null}, "structure": {"cell": {"a": 6.869, "c": 5.554}, "sites": [["Cs", "2d", "1/3", "2/3", 0.2402], ["Sn", "1a", 0, 0, 0], ["N", "6g", 0.1071, 0.3028, 0.7824], ["H", "6g", 0.0682, 0.2584, 0.6064], ["H", "6g", 0.1269, 0.7226, 0.7853]], "relaxed_in": "r²SCAN+rVV10", "starting_structure": "a calculated one from the Materials Project"}, "ground_state": {"method": "r²SCAN+rVV10", "program": "dft", "energy_above_hull_meV_per_atom": 0, "magnetic_order": "none"}, "notes_on_the_results": {"notes": ["The conductivity isn't settled, since the calculation gives its phonons a mean width of 34.1% of their frequencies, counting none as over 100%, which is too wide for the method, whose limit is 8%. That width may be the method's error, since the crystal has stiff bonds, with phonons up to 3510 cm⁻¹, and where such bonds swing, as in a molecular ion, this method can overstate four-phonon scattering. Without four-phonon scattering, whose calculated rates are unsure once they are so high, the mean width would be 4.2%. The fitted force constants give no imaginary phonon.", "Much of the heat would pass by tunnelling between modes, which this method overestimates in a crystal of weakly bound layers, chains or molecules. The solution itself came to 1.82 W/(m K), as a mean over directions. That and the figures below may be far off, and count as no values. In our tests, crystals that were too anharmonic mostly came out at 0.4 to 0.9 times their measured conductivities, but CuI at 4 times. The force constants were fitted to the forces in 68 randomly displaced supercells, with Born charges found by perturbation theory with r²SCAN.", "By direction, the solution came to 1.57 W/(m K) in the plane of a and b, and 2.32 along c. The lowest isn't settled, since much of it is tunnelling between modes, which this method overestimates across weakly bound layers or chains.", "The heat capacity is 2.04 MJ/(m³ K). In displacements as large as classical thermal motion's, the cubic forces are 21% of the harmonic ones. The strongest bonds set that figure, which says little of a loosely held atom. Over all the modes, most of which carry little heat, the phonons' widths are on average 34.1% of their frequencies, and would be 4.2% without four-phonon scattering. Four-phonon collisions make 58% of the scattering of those that carry the heat.", "Half of the heat is carried by phonons below 34 cm⁻¹, and nine tenths below 188, in a spectrum that reaches 3510 and whose widest gap runs from 1571 to 3415. Half is carried by free paths of over 7.8 nm, in modes that hold 0.83% of the heat capacity. Half is carried by phonons that are faster than 1.6 km/s, and half by those that live longer than 4.6 ps. These medians follow whichever modes still carry the heat, so more scattering can raise them.", "By frequency, in steps of 25 cm⁻¹ from zero, the shares of the heat are 33, 39, 14, 3, 0, 0, 0, 2 and 4%, with 5% above 225. By branch, counted from the lowest at each wavevector, the first 6 carry 18, 30, 26, 6, 2 and 3%, and the other 57 together 15%.", "These are the 8 modes with the largest shares of the heat on this mesh of 343 wavevectors, each with its number of equivalent wavevectors, its frequency, speed and lifetime, and their joint share: branch 3 at q = (1/7, 0, 0), ×6, 23 cm⁻¹, 2.7 km/s, 9.2 ps, 8.9%; branch 2 at q = (1/7, 0, 0), ×6, 15 cm⁻¹, 1.8 km/s, 13 ps, 5.8%; branch 1 at q = (1/7, 0, 0), ×6, 14 cm⁻¹, 1.8 km/s, 11 ps, 4.7%; branch 3 at q = (1/7, 0, 1/7), ×6, 35 cm⁻¹, 2.5 km/s, 4.8 ps, 3.8%; branch 3 at q = (0, 1/7, 1/7), ×6, 34 cm⁻¹, 2.5 km/s, 4.6 ps, 3.6%; branch 1 at q = (1/7, 0, 1/7), ×6, 19 cm⁻¹, 1.5 km/s, 8.6 ps, 2.6%; branch 2 at q = (0, 1/7, 1/7), ×6, 23 cm⁻¹, 1.8 km/s, 5.9 ps, 2.5%; branch 2 at q = (1/7, 1/7, 0), ×6, 26 cm⁻¹, 1.8 km/s, 6.7 ps, 2.2%. The modes nearest Γ also stand for the longer waves that the mesh misses, so their shares, and those of the lowest frequencies, depend on the mesh. The four-phonon rates are sampled at random, so the lifetime and share of a mode that is scattered mostly that way can be far off.", "It would be 42% higher without four-phonon scattering, the same with one isotope of each element, and the same by relaxation times. Tunnelling between modes gives 78% of it, or 1.4 W/(m K), which is left out of the shares of the heat above. Our own correction for the longest sound waves, which phono3py's mesh samples poorly, gives 4% of the conductivity. In grains of 100 nm, whose walls scatter every phonon, it is 1.78 W/(m K), or 98% as much. That includes 1.4 W/(m K) of tunnelling, which was calculated again with the walls' scattering added to the modes' widths. Of the heat in those grains, tunnelling aside, half is carried below 34 cm⁻¹ and nine tenths below 192, and the lowest three branches carry 71%. Tunnelling isn't calculated again for the mean values without four-phonon scattering and with one isotope of each element, but is held at 1.4 W/(m K).", "By the fitted force constants, the lowest optical mode at Γ is 41 cm⁻¹, moving the atoms mostly along c, with 99% of its kinetic energy on Cs; and the lowest mode of the waves that double the cell, at L, is 35 cm⁻¹, moving the atoms mostly along c, with 87% of its kinetic energy on Cs. Under 40 cm⁻¹ the fit can be off by tens of cm⁻¹, and can hide a weak instability. A mode can be low because its atoms are heavy, so these shares needn't show which atom is held most loosely.", "At 300 K its phonons are strongly damped. Heat then also shifts their frequencies, which is left out, and can change the value by a third or more. The widths and the four-phonon share may be too high, and the conductivity too low, since the crystal has stiff bonds, with phonons up to 3510 cm⁻¹, and where such bonds swing, as in a molecular ion, this method can overstate four-phonon scattering. Hydrogen's zero-point motion is large, and its effect on the force constants is left out. In our test, r²SCAN gave LiH 1.5 times its measured conductivity, and NaH 3 times a pressed pellet's.", "A separate calculation of its harmonic spectrum, by frozen waves, found no imaginary mode at its own wavevectors."]}, "run_times": {"this_property": ["Drawing of randomly displaced supercells: 2 s on 4 vCPUs (AMD EPYC).", "r²SCAN+rVV10 single point, 70 runs: from 4 s (63 atoms, 6 k-points) to 12 s (105 atoms, 6 k-points) on 16 vCPUs, summing to 8.6 min.", "r²SCAN+rVV10 single point, 2 runs (84 atoms, 2 k-points): 11 to 12 s each on 4 vCPUs (AMD EPYC).", "r²SCAN DFPT permittivity and Born charges with their ground state (21 atoms, 4×4×4 k-mesh, further k-points of its own for the field's response): 15 s on 16 vCPUs (AMD EPYC).", "phono3py and FourPhonon, phonon Boltzmann transport with three-phonon scattering and randomly sampled four-phonon processes, after a fit of force constants to given forces (21 atoms, 343 three-phonon q-points): 5.0 min on 16 vCPUs (AMD EPYC).", "Together these used 3.7 vCPU-hours."]}}